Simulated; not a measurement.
{"formula": "ZrAs2", "space_group": "Pnma", "property": "orbital make-up of the electronic states", "method": {"name": "r²SCAN, with Löwdin's projections of the states", "program": "our DFT code", "known_error": "In our tests on 61 crystals, our DFT code and VASP agreed within 0.05 eV on a centre and 1 point on a share nine times in ten, but another choice of orbitals often changes a share by 10 to 60% of itself, and typically moves a centre by 0.1 eV, or by 0.3 for an early metal's d and 0.7 for a metal's p."}, "notes": ["Our DFT code projects the states on free atoms' orbitals, made orthogonal by Löwdin's method, and our own script averages over energy, so counts and shares are approximate.", "A shell's centre is the mean energy of the middle 80% of its filled states, over all its element's atoms, and its marks are the means around their 10% and 90% points. Its count includes its share of the bonds, so a formally empty shell has one too.", "Energies are from the Fermi level, and states are counted down to −17 eV. A shell may have gaps between its marks, so its centre is a mean and needn't be a level. Weight in a distant band can pull a mark far out, and the centre too.", "Densities of states are of both spins, and are converged to about 5%, except beside narrow peaks and in dips. Those at the Fermi level are averaged over about 0.1 eV, so beside a steep edge they take in its tail.", "The rest of the states lies in shells that aren't named, such as most elements' outer s, or in no orbital, as between the atoms. Most metals' empty p shells aren't projected on, so their neighbours' counts and shares take in part of that weight."], "caution": "The crystal's structure or ground state is in some doubt; see the notes after the results.", "values": {"filled_shells": {"Zr 4d": {"electrons_per_atom": 3.0, "centre_eV": -3.24, "lower_mark_eV": null, "upper_mark_eV": -1.2}, "As 4s": {"electrons_per_atom": 1.6, "centre_eV": -11.39, "lower_mark_eV": -13.9, "upper_mark_eV": -6.7}, "As 4p": {"electrons_per_atom": 3.5, "centre_eV": -3.72, "lower_mark_eV": -7.3, "upper_mark_eV": -1.5}}, "states_at_the_fermi_level_per_eV_per_atom": 0.12, "mean_states_per_eV_per_atom_in_ranges_from_the_fermi_level": {"−1.5 to 0 eV": 0.27, "−0.3 to 0 eV": 0.1, "0 to 0.3 eV": 0.17, "0 to 1.5 eV": 0.49}, "shares_at_the_fermi_level_percent": {"Zr 4d": 51, "As 4p": 38, "As 4s": 6, "the rest": 5}, "states_at_the_fermi_level_per_eV_per_atom_of_its_element": {"Zr 4d": 0.18, "As 4s": 0.011, "As 4p": 0.069}}, "structure": {"cell": {"a": 6.831, "b": 3.714, "c": 9.087}, "sites": [["Zr", "4c", 0.225, 0.25, 0.1612], ["As", "4c", 0.0844, 0.25, 0.8514], ["As", "4c", 0.1179, 0.25, 0.458]], "relaxed_in": "r²SCAN", "starting_structure": "a measured one from the Crystallography Open Database"}, "ground_state": {"method": "r²SCAN", "program": "our DFT code", "energy_above_hull_meV_per_atom": 0, "magnetic_order": "none"}, "notes_on_the_results": {"notes": ["Part of Zr 4d lies far down, among the s bands, which pull its lower mark down to −9.0 eV, so that isn't given as a value.", "Within 1.5 eV of the Fermi level the density of states, per eV and atom and averaged over about 0.1 eV, is highest (1.00) at the upper end of that range. Within 1.5 eV of the Fermi level it is lowest (0.093) at −0.10 eV.", "The remaining notes are on the crystal's structure and ground state.", "Learned potentials relaxed some other structures of this formula and put them higher, and DFT didn't calculate them, so one may still be lower."]}, "run_times": {"this_property": ["Our DFT code, r²SCAN single point with density of states (12 atoms, 200 k-points, 1,440-point k-mesh for the density of states): 36 s on 16 vCPUs (AMD EPYC)."]}}